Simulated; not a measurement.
{"formula": "Pb5Zr3Ti2O15", "space_group": "Cmm2", "property": "orbital make-up of the electronic states", "method": {"name": "r²SCAN, with Löwdin's projections of the states", "program": "our DFT code", "known_error": "In our tests on 61 crystals, our DFT code and VASP agreed within 0.05 eV on a centre and 1 point on a share nine times in ten, but another choice of orbitals often changes a share by 10 to 60% of itself, and typically moves a centre by 0.1 eV, or by 0.3 for an early metal's d and 0.7 for a metal's p."}, "notes": ["Our DFT code projects the states on free atoms' orbitals, made orthogonal by Löwdin's method, and our own script averages over energy, so counts and shares are approximate.", "A shell's centre is the mean energy of the middle 80% of its filled states, over all its element's atoms, and its marks are the means around their 10% and 90% points. Its count includes its share of the bonds, so a formally empty shell has one too.", "What a shell has below the lowest energy that is counted, as in the 2s bands of N, O and F, is left out, so its count can be short.", "Energies are from the valence-band top, and states are counted down to −12 eV, or −17 for Pb 6s. A shell may have gaps between its marks, so its centre is a mean and needn't be a level. Weight in a distant band can pull a mark far out, and the centre too.", "The shares of the highest filled and the lowest empty state are means over any states that are degenerate with them. Those within 0.3 eV can differ, since a flatter band nearby can outweigh that state.", "The rest of the states lies in shells that aren't named, such as most elements' outer s, or in no orbital, as between the atoms. Most metals' empty p shells aren't projected on, so their neighbours' counts and shares take in part of that weight.", "These states are calculated without spin–orbit coupling, which would split Pb 6p.", "The remaining notes are on the crystal's structure and ground state.", "The gap in r²SCAN is typically 20 to 30% too narrow, by our tests."], "values": {"filled_shells": {"Pb 6s": {"electrons_per_atom": 1.8, "centre_eV": -5.69, "lower_mark_eV": -7.4, "upper_mark_eV": -0.9}, "Pb 6p": {"electrons_per_atom": 0.9, "centre_eV": -3.2, "lower_mark_eV": -4.5, "upper_mark_eV": -1.3}, "Zr 4d": {"electrons_per_atom": 1.8, "centre_eV": -3.44, "lower_mark_eV": -5.6, "upper_mark_eV": -1.6}, "Ti 3d": {"electrons_per_atom": 2.0, "centre_eV": -3.34, "lower_mark_eV": -4.9, "upper_mark_eV": -1.7}, "O 2p": {"electrons_per_atom": 4.9, "centre_eV": -2.45, "lower_mark_eV": -4.5, "upper_mark_eV": -0.9}}, "shares_within_0.3_eV_of_the_valence_band_top_percent": {"O 2p": 70, "Pb 6s": 23, "Pb 6p": 5, "Ti 3d": 1, "the rest": 1}, "shares_within_0.3_eV_of_the_conduction_band_bottom_percent": {"Ti 3d": 80, "Zr 4d": 8, "Pb 6p": 6, "O 2p": 4, "the rest": 1}, "shares_of_the_highest_filled_state_percent": {"O 2p": 73, "Pb 6s": 23, "Pb 6p": 3, "the rest": 1}, "shares_of_the_lowest_empty_state_percent": {"Ti 3d": 79, "Zr 4d": 10, "Pb 6p": 9, "the rest": 1}}, "structure": {"cell": {"a": 5.692, "b": 28.484, "c": 4.302}, "sites": [["Pb", "2a", 0, 0, 0], ["Pb", "4e", 0, 0.2032, 0.0131], ["Pb", "4e", 0, 0.3966, 0.0047], ["Zr", "2b", 0, 0.5, 0.5668], ["Zr", "4e", 0, 0.1037, 0.5698], ["Ti", "4e", 0, 0.2977, 0.5634], ["O", "2b", 0, 0.5, 0.1096], ["O", "4c", 0.25, 0.25, 0.6586], ["O", "4e", 0, 0.1043, 0.1116], ["O", "4e", 0, 0.2967, 0.1571], ["O", "8f", 0.2369, 0.3457, 0.6532], ["O", "8f", 0.2477, 0.0516, 0.6505]], "relaxed_in": "r²SCAN", "starting_structure": "a calculated one from the Alexandria database"}, "ground_state": {"method": "r²SCAN", "program": "our DFT code", "energy_above_hull_meV_per_atom": 31, "magnetic_order": "none"}, "run_times": {"this_property": ["Our DFT code, r²SCAN single point with density of states (25 atoms, 150 k-points, 1,300-point k-mesh for the density of states): 1.9 min on 16 vCPUs (AMD EPYC)."]}}